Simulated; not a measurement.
{"formula": "K2Ca(CO3)2", "space_group": "R-3m", "property": "relaxed structure and ground state", "method": {"name": "vdW-DF2", "program": "VASP 6.6.1", "in_general": "The crystal is relaxed with density functional theory in VASP, a plane-wave PAW code, using vdW-DF2, a nonlocal van der Waals functional, with spin. DFT starts from a learned potential's guess (PET-MAD or PET-OMat) where that lies near the starting structure, and from the starting structure too where the guess goes far. A few collinear magnetic orders are tried wherever a moment survives, and the relaxation keeps the starting symmetry unless such an order lowers it. All this is at 0 K, for perfectly ordered crystals, without zero-point energy, spin–orbit coupling or a Hubbard U. VASP gives the energies, forces and stresses, and our own optimiser moves the atoms and the cell, with the stress corrected for the finite cutoff."}, "structure": {"cell": {"a": 5.463, "c": 18.322}, "sites": [["K", "6c", 0, 0, 0.2083], ["Ca", "3a", 0, 0, 0], ["C", "6c", 0, 0, 0.412], ["O", "18h", 0.138, 0.862, 0.5874]], "relaxed_in": "vdW-DF2", "starting_structure": "a measured one from the Crystallography Open Database", "before_relaxation": {"space_group": "R-3m", "cell": {"a": 5.382, "c": 18.156}, "sites": [["K", "6c", 0, 0, 0.2093], ["Ca", "3a", 0, 0, 0], ["C", "6c", 0, 0, 0.4117], ["O", "18h", 0.1378, 0.8622, 0.5875]]}}, "values": {"volume_Å3_per_atom": 14.35, "density_g_per_cm3": 2.51, "formation_energy_eV_per_atom": -2.207, "band_gap_eV": 4.23, "least_direct_gap_eV": 4.23, "magnetic_order": "none"}, "measured": ["Measured at an unlisted temperature: a = 5.382 Å and c = 18.156 Å (Effenberger and Langhof, Acta Crystallographica C, 1984; COD 9016684). The relaxed volume is 4.0% larger. In the measured cell, the relaxed fractional coordinates put every atom within 0.02 Å of its measured place."], "notes_on_the_results": {"notes": ["Relaxed K₂Ca(CO₃)₂: space group R-3m, 11 atoms in the primitive cell, 14.35 Å³ per atom, 2.51 g/cm³", "Neighbours: K has 9 O (6 at 2.87 and 3 at 3.00 Å). Ca has 6 O at 2.35 Å [CaO₆ octahedron, angles 86 to 94°]. C has 3 O at 1.31 Å. O has 1 C at 1.31 Å, 1 Ca at 2.35 Å and 3 K (2 at 2.87 and 1 at 3.00 Å). The shortest K–C distance is 3.27 Å, K–K 3.50 Å and K–Ca 3.82 Å.", "Formation energy: −2.207 eV per atom, from bcc K (space group Im-3m), fcc Ca (space group Fm-3m), graphite (space group P6_3/mmc) and O₂ molecules.", "Magnetism: no moments survive from a start with parallel spins.", "Band gap (vdW-DF2): 4.23 eV, direct, at Γ."]}, "run_times": {"this_calculation": ["VASP, vdW-DF2 single point, 2 runs (11 atoms): 36 s (36 k-points, spin-polarised, light settings) and 59 s (196 k-points) on 16 vCPUs (AMD EPYC).", "The learned potential PET-OMat, finite-difference Hessian to precondition DFT's relaxation (11 atoms): 13 s on 4 vCPUs (AMD EPYC).", "VASP, vdW-DF2 relaxation (11 atoms, 36 k-points, 4 steps): 3.3 min on 16 vCPUs (AMD EPYC).", "VASP, vdW-DF2 single point with band energies (11 atoms, 108 k-points, bands at 73 k-points): 87 s on 16 vCPUs (AMD EPYC).", "Together these used 1.7 vCPU-hours."]}}